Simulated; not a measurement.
{"formula": "BaTi(PO4)2", "space_group": "P-3m1", "property": "Bader charges", "method": {"name": "r²SCAN, with Bader's analysis of the density", "program": "our DFT code", "known_error": "In our tests on over 100 crystals, our DFT code's and VASP's mean charges of an element differed by 0.01 e in the median, and by about 0.3 e at most, in perchlorates, where our DFT code's match a calculation with all the electrons."}, "notes": ["Sites are numbered by element in the order of the structure's list, and are given only where an element's atoms differ by 0.05 e or more.", "A Bader charge is not an oxidation state: in a salt it's usually smaller, and in an alloy it also counts how the atoms share the space.", "Our own script averages the atoms' charges, and gives any maximum of the density on a bond between two like atoms of a non-metal or metalloid to those atoms.", "The remaining notes are on the crystal's structure and ground state.", "The gap in r²SCAN is typically 20 to 30% too narrow, by our tests."], "structure": {"cell": {"a": 5.155, "c": 7.361}, "sites": [["Ba", "1a", 0, 0, 0], ["Ti", "1b", 0, 0, 0.5], ["P", "2d", "1/3", "2/3", 0.2683], ["O", "2d", "1/3", "2/3", 0.0636], ["O", "6i", 0.1714, 0.8286, 0.3404]], "relaxed_in": "r²SCAN", "starting_structure": "a calculated one from the Alexandria database"}, "values": {"mean_charges_e": {"Ba": 1.72, "Ti": 2.48, "P": 3.9, "O": -1.5}, "charges_of_unlike_sites_e": {"O1": -1.56, "O2": -1.48}, "mean_basin_volumes_Å3": {"Ba": 24.4, "Ti": 6.7, "P": 2.8, "O": 16.0}}, "ground_state": {"method": "r²SCAN", "program": "our DFT code", "energy_above_hull_meV_per_atom": 18, "magnetic_order": "none"}, "notes_on_the_results": {"notes": ["The basins leave out 3% of the cell, where the density is under 0.001 electrons per bohr³.", "The remaining notes are on the crystal's structure and ground state.", "The crystal lies 18 meV per atom above another structure of this formula, one from the Materials Project in space group C2/m."]}, "run_times": {"this_property": ["Our DFT code, r²SCAN single point with Bader charges (12 atoms, 245 k-points): 16 s on 4 vCPUs (AMD EPYC)."]}}